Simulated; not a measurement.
{"formula": "Sr3Fe2PdO9", "space_group": "P-3m1", "property": "orbital make-up of the electronic states", "method": {"name": "r²SCAN+U (U = 2.5 eV on Fe), with Löwdin's projections of the states", "program": "our DFT code", "known_error": "In our tests on eleven compounds of Cr to Ni, VASP's U, which acts on other orbitals than our DFT code's, gave the d states 1 to 9 points more of the valence edge, in one made the lowest empty state another band's, and moved the d states' centre up by up to 0.4 eV and the anion's p down by up to 0.6 in the five where those were compared, while another choice of orbitals often changes a share by 10 to 60% of itself."}, "notes": ["Our DFT code projects the states on free atoms' orbitals, made orthogonal by Löwdin's method, and our own script averages over energy, so counts and shares are approximate.", "A shell's centre is the mean energy of the middle 80% of its filled states, over all its element's atoms, and its marks are the means around their 10% and 90% points. Its count includes its share of the bonds, so a formally empty shell has one too.", "What a shell has below the lowest energy that is counted, as in the 2s bands of N, O and F, is left out, so its count can be short.", "Energies are from the Fermi level, and states are counted down to −12 eV. A shell may have gaps between its marks, so its centre is a mean and needn't be a level. Weight in a distant band can pull a mark far out, and the centre too.", "The U lowers the filled states of the shell that it acts on and raises the empty ones, so these figures depend on its size.", "Densities of states are of both spins, and are converged to about 5%, except beside narrow peaks and in dips. Those at the Fermi level are averaged over about 0.1 eV, so beside a steep edge they take in its tail.", "The rest of the states lies in shells that aren't named, such as most elements' outer s, or in no orbital, as between the atoms. Most metals' empty p shells aren't projected on, so their neighbours' counts and shares take in part of that weight.", "The empty d shell of Sr is projected on for the shares, and not for the counts.", "The d shell of Sr is wide enough to take in part of the neighbours' states, so its weight at the Fermi level can be too high.", "The remaining notes are on the crystal's structure and ground state.", "r²SCAN+U can choose the wrong magnetic order, or give one to a crystal that really has none."], "caution": "The crystal's structure or ground state is in some doubt; see the notes after the results.", "values": {"filled_shells": {"Fe 3d": {"electrons_per_atom": 5.6, "centre_eV": -5.87, "lower_mark_eV": -7.2, "upper_mark_eV": -2.1}, "Pd 4d": {"electrons_per_atom": 7.8, "centre_eV": -4.02, "lower_mark_eV": -6.3, "upper_mark_eV": -0.4}, "O 2p": {"electrons_per_atom": 5.1, "centre_eV": -2.46, "lower_mark_eV": -5.7, "upper_mark_eV": -0.5}}, "states_at_the_fermi_level_per_eV_per_atom": 0.3, "mean_states_per_eV_per_atom_in_ranges_from_the_fermi_level": {"−1.5 to 0 eV": 0.86, "−0.3 to 0 eV": 0.68, "0 to 0.3 eV": 0.15, "0 to 1.5 eV": 0.13}, "shares_at_the_fermi_level_percent": {"O 2p": 67, "Pd 4d": 24, "Fe 3d": 4, "Sr 4d": 2, "the rest": 3}, "states_at_the_fermi_level_per_eV_per_atom_of_its_element": {"Sr 4d": 0.035, "Fe 3d": 0.089, "Pd 4d": 1.04, "O 2p": 0.33}}, "structure": {"cell": {"a": 5.488, "c": 6.728}, "sites": [["Sr", "1a", 0, 0, 0], ["Sr", "2d", "1/3", "2/3", 0.3368], ["Fe", "2d", "1/3", "2/3", 0.8368], ["Pd", "1b", 0, 0, 0.5], ["O", "3e", 0.5, 0, 0], ["O", "6i", 0.1694, 0.8306, 0.6717]], "relaxed_in": "r²SCAN+U (U = 2.5 eV on Fe)", "starting_structure": "a calculated one from the Alexandria database"}, "ground_state": {"method": "r²SCAN+U", "program": "our DFT code", "energy_above_hull_meV_per_atom": 35, "magnetic_order": "ferromagnetic"}, "notes_on_the_results": {"notes": ["Within 1.5 eV of the Fermi level the density of states, per eV and atom and averaged over about 0.1 eV, is highest (1.15) at the lower end of that range. Within 1.5 eV of the Fermi level it is lowest (0.057) at +0.60 eV.", "The remaining notes are on the crystal's structure and ground state.", "The electrons with a U may settle in several states, and this is the lowest that a search found in this cell.", "The crystal comes out as a metal with its U, which suits insulators: a U favours moments, and an order of charges or orbitals that would open a gap can be missed."]}, "run_times": {"this_property": ["Our DFT code, r²SCAN+U single point with density of states, 2 runs (15 atoms, 384 k-points, 1,960-point k-mesh for the density of states, spin-polarised): 47 to 51 s each on 16 vCPUs (AMD EPYC).", "Of these, the runs added for the analysis of the shells (methods run: r²SCAN+U) used 13 vCPU-minutes.", "Of these, the runs added for the analysis of the Fermi level (methods run: r²SCAN+U) used 14 vCPU-minutes.", "A calculation may also rest on runs that weren't added for it."]}}